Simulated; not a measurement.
{"reaction": "Co(acac)3 + NH3 → Co(NH2)(acac)2 + Hacac", "what": "Exchange of acac in tris(acetylacetonato)cobalt with NH3, in the gas", "ligands": {"acac": "acetylacetonato", "NH2": "amido"}, "about": "Each species is calculated as one uncharged molecule in vacuum, in its lowest form found, whatever its form in a real solid, liquid or vapour. Molecules are chosen to fill series, and some have never been made.", "series": ["Exchange of acac in M(acac)3 with NH3, in the gas", "Exchange of acac in Co(acac)3 with a co-reactant, in the gas"], "method": {"program": "The DFT code, in Gaussian basis sets, with all electrons and scalar relativity (X2C).", "structures": "Shapes, conformers and spins were searched with the learned potential OrbMol-v2. The lowest few of each spin were then relaxed in PBE0-D3(BJ), which also gave the harmonic vibrations. That used x2c-TZVPPall on C and H, and the energies' basis on other atoms.", "energies": "Single points on those structures, each with a search for lower electronic states, in x2c-TZVPPall (quadruple zeta from K on) with added diffuse functions, and with no counterpoise correction. Open shells are unrestricted, and so is a singlet where that lowers it. Each species has the spin that is lowest in ωB97M-V, which is the main method. ωB97M(2) is a double hybrid. Its second-order term can fail badly for a partly filled d shell, above all in the first row.", "thermal_terms": "An ideal gas at 1 bar, of rigid rotors with PBE0-D3(BJ)'s unscaled harmonic vibrations. The entropy of modes under about 100 cm⁻¹ is damped by Grimme's formula. Only one conformer counts, so entropies and free energies of floppy molecules are rough. All the methods share these terms, and the spin–orbit shift.", "charges_and_bond_orders": "Intrinsic charges and spin populations come from the DFT code's own form of intrinsic atomic orbitals, and bond orders are Wiberg–Mayer indices in similar orbitals.", "spin_orbit_coupling": "Only degenerate radicals' first-order lowering is counted, from their PBE0 orbitals, or for a free atom from the DFT code's built-in PBE atom."}, "check_against_measurements": "This reaction counts as unchecked, as the check had too few cases like it. On 30 measured exchange enthalpies (nearly all the mean, per ligand, of replacing all of a centre's halides, methyls or hydrides with HF or water), ωB97M-V is off by a mean of 5 kJ/mol (11%), and passes the marks that were set beforehand.", "check_of_the_search": "Of 139 random reactions that were searched again, with 2.5 times the effort and other random starts, 0 of 263 species and 2 of 32 saddles came out over 4 kJ/mol lower. The largest fall in a barrier was 41 kJ/mol (13%). The reaction enthalpies moved by a mean of 0.1 kJ/mol (0.04%). That leaves out 1 whose repeat hadn't ended.", "doubts": ["Some of these results are doubtful; see the notes after them."], "products_less_reactants": {"enthalpy_at_298_K_kJ_per_mol": {"ωB97M-V": 142.5, "PBE0-D3(BJ)": 109.1, "r²SCAN-D4": 144.8, "ωB97M(2)": 165.6}, "agreement": "The 4 values agree on its sign. They span 57 kJ/mol, or 40% of ωB97M-V's.", "its_parts_kJ_per_mol": {"ωB97M-V electronic energy": 147.7, "spin–orbit shift": 0.0, "PBE0-D3(BJ) zero-point energy": -3.1, "heating to 298 K": -2.0}, "PBE0-D3(BJ)_entropy_at_298_K_J_per_mol_K": 96, "ωB97M-V_Gibbs_energy_at_1_bar_kJ_per_mol": {"298 K": 114, "500 K": 93, "700 K": 71}, "D3(BJ)_dispersion's_part_of_PBE0's_value_kJ_per_mol": 13.1}, "barrier": {"path": "One step, in the reactant's spin, in which one molecule of the co-reactant binds to the centre, and passes a hydrogen to the leaving ligand's donor atom. No other mechanism was searched, and one may be faster. No saddle in the product's spin was searched, nor the crossing to it, so the real rate may be higher or lower by powers of ten. Any complex of the two reactants isn't calculated here. Where a Lewis acid meets a base such as NH3 or H2O, the barrier from their complex can be higher by 100 kJ/mol or more.", "search": "It's the lowest found in 96 tries with the learned potential OrbMol-v2, refined in PBE0-D3(BJ). It was followed downhill to both sides in PBE0-D3(BJ) too.", "check_against_measurements": "This kind of step is unchecked, as the check had no such case. A check on 9 measured activation energies (of β-hydride elimination from alkyls of B, Al and Ga, and of the decay of SiH4, Si2H6 and GeH4) missed its marks, as only 5 gave a saddle in PBE0. With ωB97M-V added for such saddles, 9 of the same cases give one, and ωB97M-V is off by a mean of 10 kJ/mol (6.3%), and most on Si2H6, whose saddle lies under its products. Its changes between like molecules are 83% off, and too few are clear for a verdict.", "notes": ["The saddle is a singlet, and leads to products of that spin or to their complex. Reaching the triplet product needs a change of spin, and a saddle in that spin may lie lower.", "In enthalpy the saddle lies below the separate products, so parting those takes more than this barrier."], "from_the_separate_reactants_to_the_saddle_without_tunnelling": {"enthalpy_at_298_K_kJ_per_mol": {"ωB97M-V": 112.5, "PBE0-D3(BJ)": 112.0, "r²SCAN-D4": 122.2, "ωB97M(2)": 111.5}, "agreement": "The 4 values agree on its sign. They span 11 kJ/mol, or 10% of ωB97M-V's.", "its_parts_kJ_per_mol": {"ωB97M-V electronic energy": 116.5, "spin–orbit shift": 0.0, "PBE0-D3(BJ) zero-point energy": 0.3, "heating to 298 K": -4.3}, "PBE0-D3(BJ)_entropy_at_298_K_J_per_mol_K": -138, "ωB97M-V_Gibbs_energy_at_1_bar_kJ_per_mol": {"298 K": 154, "500 K": 182, "700 K": 210}, "D3(BJ)_dispersion's_part_of_PBE0's_value_kJ_per_mol": -13.6}, "saddle_in_PBE0-D3(BJ)": {"imaginary_wavenumber_cm⁻¹": 302, "breaking": [{"bond": "N–H", "length_Å": 1.652, "order": 0.21}, {"bond": "Co–O", "length_Å": 2.018, "order": 0.24}], "forming": [{"bond": "O–H", "length_Å": 1.045, "order": 0.57}, {"bond": "Co–N", "length_Å": 1.87, "order": 0.69}], "moving_hydrogen's_intrinsic_charge_e": 0.39, "centre's_intrinsic_charge_e": 1.3, "atoms_Å": "Co 0.000 0.000 0.000; C 3.213 -1.012 2.506; C 1.993 -0.305 1.993; O 1.439 -0.834 0.995; C 1.538 0.842 2.655; C 0.362 1.516 2.323; C -0.092 2.667 3.168; O -0.405 1.239 1.356; H 3.941 -1.100 1.697; H 2.939 -2.027 2.802; H 3.667 -0.500 3.352; H 2.099 1.195 3.507; H -1.112 2.481 3.509; H -0.117 3.569 2.554; H 0.556 2.832 4.026; C 1.177 -2.392 -3.160; C 1.097 -1.201 -2.255; O 0.272 -1.305 -1.309; C 1.909 -0.089 -2.499; C 1.911 1.050 -1.699; C 2.814 2.197 -2.036; O 1.198 1.233 -0.669; H 1.859 -2.233 -3.993; H 0.181 -2.624 -3.538; H 1.511 -3.255 -2.579; H 2.572 -0.116 -3.350; H 3.454 2.413 -1.179; H 3.430 1.992 -2.908; H 2.209 3.087 -2.220; C -0.961 -1.983 2.764; C -2.006 -1.502 1.825; O -1.533 -1.150 0.631; C -3.317 -1.466 2.150; C -4.384 -1.032 1.263; C -5.781 -1.100 1.827; O -4.188 -0.638 0.126; H -1.410 -2.437 3.644; H -0.314 -2.704 2.263; H -0.329 -1.149 3.079; H -3.585 -1.812 3.139; H -5.853 -0.491 2.732; H -6.023 -2.127 2.112; H -6.495 -0.747 1.087; N -1.481 0.636 -0.947; H -2.120 -0.556 0.001; H -1.635 1.614 -0.730; H -1.354 0.564 -1.949"}}, "rates": {"method": "Transition-state theory for this one path, with no tunnelling or recrossing, for a free precursor molecule in 100 Pa of the co-reactant. It's capped where the step or its reverse would outrun the collisions of hard spheres 5 Å across. Where the two bind by over about 90 kJ/mol, most of the precursor can be held as their complex, and reacts more slowly than this. No saddle in the product's spin was searched, nor the crossing to it, so the real rate may be higher or lower by powers of ten. It's the forward rate alone, in the high-pressure limit, so a small molecule at a reactor's pressure can be far slower, and a surface far faster. The rates aren't checked against measurements, and an error of 10 kJ/mol changes one 8-fold at 300 °C. The methods share their entropies, whose error can be tenfold too, and isn't in the spread.", "200 °C": {"log10_of_the_rate_per_s": {"ωB97M-V": -9.7, "PBE0-D3(BJ)": -9.6, "r²SCAN-D4": -10.8, "ωB97M(2)": -9.6}, "spread_across_methods_in_powers_of_ten": 1.2, "in_ωB97M-V": {"set_by": "the saddle", "ΔH_kJ_per_mol": 113, "log10_of_the_prefactor_of_exp(−ΔH/RT)_per_s": 2.8}}, "300 °C": {"log10_of_the_rate_per_s": {"ωB97M-V": -7.4, "PBE0-D3(BJ)": -7.4, "r²SCAN-D4": -8.3, "ωB97M(2)": -7.4}, "spread_across_methods_in_powers_of_ten": 1.0, "in_ωB97M-V": {"set_by": "the saddle", "ΔH_kJ_per_mol": 114, "log10_of_the_prefactor_of_exp(−ΔH/RT)_per_s": 2.9}}, "400 °C": {"log10_of_the_rate_per_s": {"ωB97M-V": -5.8, "PBE0-D3(BJ)": -5.8, "r²SCAN-D4": -6.6, "ωB97M(2)": -5.8}, "spread_across_methods_in_powers_of_ten": 0.8, "in_ωB97M-V": {"set_by": "the saddle", "ΔH_kJ_per_mol": 114, "log10_of_the_prefactor_of_exp(−ΔH/RT)_per_s": 3.0}}}, "species": [{"species": "Co(acac)3", "name": "tris(acetylacetonato)cobalt", "formula": "C15H21CoO6", "spin": "singlet", "spins_tried": ["singlet", "triplet", "quintet"], "starts_relaxed": {"by the learned potential": 46, "by DFT, until clearly higher": 6}, "in_PBE0-D3(BJ)": {"bonds_to_the_centre": [{"ligand": "acac", "count": 3, "binds": "by 2 of its 2 possible donor atoms", "distances_Å": {"Co–O": [1.875, 1.875]}, "sum_of_those_bonds'_orders": 0.8, "ligand's_intrinsic_charge_e": -0.45}], "angles_degrees": {"O–Co–O": [88, 89, 96, 174, 175]}, "centre's_charge_e": {"intrinsic": 1.35, "Bader": 1.58}, "dipole_moment_D": 0.04, "highest_filled_level_eV": -6.29, "orbital_gap_eV": 5.3, "zero_point_energy_kJ_per_mol": 899.6, "entropy_at_298_K_J_per_mol_K": 677, "strongest_harmonic_infrared_bands_[cm⁻¹,km/mol]": [[1455, 328], [1474, 161], [1517, 370], [1577, 927], [1658, 1646]], "atoms_Å": "Co 0.000 0.000 0.000; C 3.823 -1.572 0.205; C 2.377 -1.444 -0.168; O 1.794 -0.440 0.324; C 1.793 -2.399 -1.001; C 0.459 -2.361 -1.407; C -0.078 -3.451 -2.284; O -0.381 -1.472 -1.098; H 3.914 -1.583 1.292; H 4.278 -2.470 -0.209; H 4.360 -0.693 -0.156; H 2.408 -3.217 -1.347; H 0.691 -4.162 -2.577; H -0.528 -3.009 -3.174; H -0.871 -3.977 -1.748; C 0.463 3.021 2.791; C 0.153 1.667 2.228; O 0.294 1.573 0.977; C -0.250 0.641 3.082; C -0.546 -0.653 2.653; C -0.986 -1.681 3.652; O -0.486 -1.067 1.463; H -0.151 3.769 2.288; H 0.293 3.070 3.864; H 1.506 3.262 2.577; H -0.337 0.860 4.136; H -0.977 -1.297 4.670; H -0.333 -2.552 3.582; H -1.995 -2.012 3.398; C -3.753 1.440 -0.988; C -2.274 1.207 -1.066; O -1.807 0.477 -0.149; C -1.540 1.784 -2.102; C -0.165 1.617 -2.263; C 0.535 2.294 -3.403; O 0.588 0.930 -1.518; H -4.267 0.479 -1.045; H -4.110 2.090 -1.783; H -3.996 1.879 -0.019; H -2.066 2.395 -2.820; H -0.157 2.825 -4.055; H 1.086 1.550 -3.981; H 1.266 2.998 -3.001"}}, {"species": "NH3", "name": "ammonia", "formula": "H3N", "smiles": "N", "spin": "singlet"}, {"species": "Co(NH2)(acac)2", "name": "bis(acetylacetonato)(amido)cobalt", "formula": "C10H16CoNO4", "spin": "triplet", "⟨S²⟩_in_ωB97M-V": 2.02, "spins_tried": ["singlet", "triplet", "quintet"], "electronic_energies_of_other_low_spins_over_this_one_kJ_per_mol": {"quintet": {"ωB97M-V": 24.1, "PBE0-D3(BJ)": 13.8, "r²SCAN-D4": 34.7, "ωB97M(2)": 68.5}, "broken-symmetry singlet (a mixture of spins, with ⟨S²⟩ = 0.48 in ωB97M-V)": {"ωB97M-V": 8.7, "PBE0-D3(BJ)": 14.5, "r²SCAN-D4": -4.6, "ωB97M(2)": -11.6}}, "starts_relaxed": {"by the learned potential": 102, "by DFT, until clearly higher": 6}, "in_PBE0-D3(BJ)": {"bonds_to_the_centre": [{"ligand": "NH2", "count": 1, "distances_Å": {"Co–N": 1.774}, "bond_order": 0.95, "relaxed_force_constant_N_per_m": 303, "ligand's_intrinsic_charge_e": -0.32}, {"ligand": "acac", "count": 1, "binds": "by 2 of its 2 possible donor atoms", "distances_Å": {"Co–O": [1.881, 1.908]}, "sum_of_those_bonds'_orders": 0.7, "ligand's_intrinsic_charge_e": -0.52}, {"ligand": "acac", "count": 1, "binds": "by 2 of its 2 possible donor atoms", "distances_Å": {"Co–O": [1.876, 1.991]}, "sum_of_those_bonds'_orders": 0.68, "ligand's_intrinsic_charge_e": -0.55}], "angles_degrees": {"N–Co–O": [88, 89, 110, 155], "O–Co–O": [87, 92, 94, 95, 173]}, "centre's_charge_e": {"intrinsic": 1.39, "Bader": 1.51}, "centre's_intrinsic_spin_population": 1.63, "dipole_moment_D": 1.86, "highest_filled_level_eV": -6.33, "orbital_gap_eV": 4.3, "zero_point_energy_kJ_per_mol": 664.2, "entropy_at_298_K_J_per_mol_K": 598, "strongest_harmonic_infrared_bands_[cm⁻¹,km/mol]": [[1443, 158], [1452, 181], [1576, 736], [1646, 805], [1668, 272]], "atoms_Å": "Co 0.000 0.000 0.000; N 1.644 -0.349 0.567; H 1.946 0.033 1.452; H 2.068 -1.240 0.356; C -4.177 0.202 0.131; C -2.751 0.521 0.458; O -1.891 -0.239 -0.080; C -2.456 1.583 1.310; C -1.161 1.885 1.734; C -0.946 2.973 2.742; O -0.106 1.301 1.355; H -4.877 0.874 0.623; H -4.314 0.261 -0.950; H -4.389 -0.827 0.426; H -3.273 2.163 1.712; H -1.878 3.444 3.044; H -0.448 2.556 3.619; H -0.277 3.723 2.317; C 0.322 -2.670 -3.151; C 0.229 -1.354 -2.437; O 0.146 -1.454 -1.176; C 0.238 -0.176 -3.181; C 0.156 1.118 -2.644; C 0.185 2.293 -3.577; O 0.060 1.393 -1.421; H 0.383 -2.550 -4.230; H -0.552 -3.273 -2.900; H 1.201 -3.211 -2.795; H 0.316 -0.269 -4.254; H 1.051 2.913 -3.336; H 0.231 1.998 -4.623; H -0.704 2.904 -3.408"}}, {"species": "Hacac", "name": "acetylacetone (enol)", "formula": "C5H8O2", "smiles": "CC(=O)/C=C(/C)O", "spin": "singlet"}], "notes_on_the_results": {"doubts": ["The methods disagree on the spin of Co(NH2)(acac)2: the broken-symmetry singlet (a mixture of spins, with ⟨S²⟩ = 0.48 in ωB97M-V) is lower in r²SCAN-D4 and ωB97M(2). Every value is for the triplet."]}, "run_times": ["search over shapes, conformers and spins, with the learned potential OrbMol-v2, 4 runs (4 to 43 atoms): 11 to 1,347 s each on 4 vCPUs (AMD EPYC).", "PBE0-D3(BJ) relaxations and vibrations, in the DFT code (43 atoms): 1,507 s on 32 vCPUs (AMD EPYC).", "single points in four functionals, with PBE0's charges and bond orders, in the DFT code, 2 runs (43 to 47 atoms): 537 to 3,082 s each on 32 vCPUs (AMD EPYC, Intel Xeon).", "PBE0-D3(BJ) relaxations and vibrations, in the DFT code, 2 runs (4 to 15 atoms): 7 to 47 s each on 4 vCPUs (AMD EPYC).", "single points in four functionals, with PBE0's charges and bond orders, in the DFT code, 2 runs (4 to 15 atoms): 15 to 66 s each on 4 vCPUs (AMD EPYC).", "PBE0-D3(BJ) relaxations and vibrations, in the DFT code (32 atoms): 4,298 s on 16 vCPUs (AMD EPYC).", "single points in four functionals, with PBE0's charges and bond orders, in the DFT code, 3 runs (32 atoms): 530 to 778 s each on 16 vCPUs (AMD EPYC).", "search for the saddle point, with the learned potential OrbMol-v2, 2 runs (47 atoms): 3,867 to 4,733 s each on 4 vCPUs (AMD EPYC).", "PBE0-D3(BJ) saddle search and vibrations, in the DFT code (47 atoms): 5,068 s on 32 vCPUs (Intel Xeon)."]}